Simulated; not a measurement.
{"formula": "Rb2Ga2As2O", "space_group": "C2/m", "property": "band gap", "method": {"name": "HSE06, without phonons or spin–orbit coupling, but for the values that name the coupling", "program": "dft", "known_error": "In our tests on 150 semiconductors to which it gave 1 to 4 eV, HSE06 missed the measured gap by 0.3 eV on average, and was up to about 1 eV too narrow in ionic ones."}, "notes": ["HSE06's band edges were sought on its k-mesh, at points where the ground state's bands lie at or near their edges, and where its own levels pointed to a narrower gap. So a place that symmetry doesn't fix is usually taken from those bands, and is only rough.", "In our tests on 16 gaps under 4 eV, HSE06 with the coupling was 0.2 eV narrower than measured on average, and it can be 1 eV narrower in an ionic crystal.", "Coordinates of k are in the reciprocal axes of the conventional cell."], "values": {"band_gap_eV": 1.71, "gap_type": "indirect", "valence_top_at": "Γ", "conduction_bottom_at": "near k = (1.03, 0, −0.29)", "least_direct_gap_eV": 1.85, "least_direct_gap_at": "near k = (1.03, 0, −0.29)", "band_gap_with_spin_orbit_eV": 1.65}, "structure": {"cell": {"a": 12.138, "b": 4.032, "c": 7.93, "beta": 120.6}, "sites": [["Rb", "4i", 0.4442, 0, 0.6814], ["Ga", "4i", 0.1701, 0, 0.058], ["As", "4i", 0.2025, 0, 0.764], ["O", "2a", 0, 0, 0]], "relaxed_in": "r²SCAN+rVV10", "starting_structure": "a calculated one from the Alexandria database"}, "ground_state": {"method": "r²SCAN+rVV10", "program": "dft", "energy_above_hull_meV_per_atom": 2, "band_gap_eV": 1.34, "magnetic_order": "none"}, "notes_on_the_results": {"notes": ["The gap with spin–orbit coupling is HSE06's, less the 0.06 eV that the coupling takes from the gap in r²SCAN on this structure."]}, "run_times": {"this_property": ["HSE06 single point with band energies (7 atoms, 108 k-points, bands at 4 k-points): 19 s on 16 vCPUs (Intel Xeon).", "r²SCAN single point, 2 runs (7 atoms): 5 s (60 k-points) and 19 s (240 k-points) on 4 vCPUs (Intel Xeon).", "r²SCAN single point with band energies, 3 runs (7 atoms, 60 k-points): from 15 s (bands at 27 k-points) to 19 s (bands at 22 k-points) on 4 vCPUs (Intel Xeon), summing to 52 s.", "r²SCAN+SOC single point with band energies (7 atoms, 60 k-points, with a search for the band edges over many further k-points): 9 s on 16 vCPUs (Intel Xeon).", "Together these used 13 vCPU-minutes.", "Of these, the runs added for a study of the band edges with spin–orbit coupling (methods run: r²SCAN, r²SCAN+SOC) used 7.5 vCPU-minutes.", "A calculation may also rest on runs that weren't added for it."]}}